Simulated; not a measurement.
{"formula": "HoPO4", "space_group": "I4_1/amd", "property": "lattice thermal conductivity", "of": {"temperature_K": 300}, "method": {"name": "the phonons' Boltzmann equation with three-phonon, four-phonon and isotope scattering, and wave-like tunnelling between branches, on forces from r²SCAN", "program": "Our DFT code, phono3py 4.13 and FourPhonon 1.3, with our own scripts for the force constants", "known_error": "In our test of r²SCAN near 300 K on 44 crystals that are bonded in three dimensions, it lay typically 13% above single crystals' measured values and 50% above polycrystals', and one in ten was off by a factor of 2."}, "notes": ["The conductivity is a mean over directions, for the perfect lattice as it is at 0 K, whether or not that survives to this temperature.", "The force constants were fitted to the forces in 76 randomly displaced supercells, with Born charges found by perturbation theory in our DFT code with r²SCAN.", "The strongest bonds set the cubic forces' share, which says little of a loosely held atom.", "The carriers' medians are weighted by the heat that each mode carries, and that of the free path needn't be the product of the other two. These medians follow whichever modes still carry the heat, so more scattering can raise them.", "Branches are counted from the lowest at each wavevector.", "The phonons' mesh has 686 wavevectors, and a listed mode's share of the heat is that of all its equivalent wavevectors together. The modes nearest Γ also stand for the longer waves that the mesh misses, so their shares, and those of the lowest frequencies, depend on the mesh.", "Tunnelling between branches is in the conductivity, and is left out of the shares of the heat and of the medians.", "The crystal is taken as perfectly ordered, and any mixing of its elements on one kind of site, as in a solid solution, would usually lower the conductivity, and greatly if their masses differ widely.", "The 4f levels of Ho, which scatter phonons and hold heat in a real crystal, are left out.", "Wavevectors q are in the reciprocal axes of the conventional cell.", "Our tests of these vibrations against measurement had no crystal with a partly filled 4f shell in the core.", "The remaining notes are on the crystal's structure and ground state.", "Ho is calculated as trivalent, with its 4f electrons held in the core, so their moment and levels are left out. Its PAW file is pslibrary's, regenerated with an added f projector that was set by agreement with VASP.", "The gap in r²SCAN is usually too narrow, but the 4f levels that are left out, above all Pr's and Tb's, can really lie inside a wide gap, and make the real one narrower still."], "caution": "The crystal's structure or ground state is in some doubt; see the notes after the results.", "structure": {"origin_choice": 2, "cell": {"a": 6.862, "c": 5.993}, "sites": [["Ho", "4a", 0, 0.75, 0.125], ["P", "4b", 0, 0.25, 0.375], ["O", "16h", 0, 0.0746, 0.2146]], "relaxed_in": "r²SCAN", "starting_structure": "a measured one from the Crystallography Open Database"}, "values": {"conductivity_W_per_m_K": 16, "conductivity_by_axis_W_per_m_K": {"a": 14, "b": 14, "c": 19}, "isotopically_pure_conductivity_W_per_m_K": 16, "conductivity_in_100_nm_grains_W_per_m_K": 8.6, "conductivity_by_axis_within_one_100_nm_grain_W_per_m_K": {"a": 8.1, "b": 8.1, "c": 9.8}, "frequency_below_which_heat_is_carried_in_100_nm_grains_cm-1": {"50%": 87, "90%": 196}, "percent_of_heat_by_the_lowest_three_branches_in_100_nm_grains": 72, "lattice_thermal_diffusivity_mm2_per_s": 6.9, "isochoric_heat_capacity_MJ_per_m3_K": 2.33, "heat_carriers": {"median_free_path_nm": 80, "median_speed_km_per_s": 3.5, "median_lifetime_ps": 23, "percent_of_heat_capacity_that_carries_half_the_heat": 1.2}, "frequency_below_which_heat_is_carried_cm-1": {"50%": 72, "90%": 159}, "percent_of_heat_by_frequency_cm-1": {"0 to 25": 4, "25 to 50": 20, "50 to 75": 35, "75 to 100": 17, "100 to 125": 8, "125 to 150": 5, "150 to 175": 5, "175 to 200": 2, "200 to 225": 1, "over 225": 5}, "percent_of_heat_by_branch": {"1": 38, "2": 23, "3": 23, "4": 2, "5": 2, "6": 3, "7 to 36": 10}, "modes_that_carry_the_most_heat": [{"branch": 3, "at": "q = (1/7, 0, 1/7)", "equivalent_wavevectors": 8, "frequency_cm-1": 74, "speed_km_per_s": 6.9, "lifetime_ps": 32, "percent_of_heat": 5.3}, {"branch": 1, "at": "q = (1/7, 0, 1/7)", "equivalent_wavevectors": 8, "frequency_cm-1": 31, "speed_km_per_s": 3.3, "lifetime_ps": 91, "percent_of_heat": 3.5}, {"branch": 3, "at": "q = (0, 0, 1/7)", "equivalent_wavevectors": 2, "frequency_cm-1": 63, "speed_km_per_s": 7.7, "lifetime_ps": 52, "percent_of_heat": 3.4}, {"branch": 3, "at": "q = (1/7, 1/7, 1/7)", "equivalent_wavevectors": 8, "frequency_cm-1": 81, "speed_km_per_s": 6.5, "lifetime_ps": 27, "percent_of_heat": 3.4}, {"branch": 2, "at": "q = (1/7, 0, 0)", "equivalent_wavevectors": 4, "frequency_cm-1": 25, "speed_km_per_s": 3.6, "lifetime_ps": 130, "percent_of_heat": 3.1}, {"branch": 1, "at": "q = (1/7, 0, 0)", "equivalent_wavevectors": 4, "frequency_cm-1": 13, "speed_km_per_s": 1.8, "lifetime_ps": 520, "percent_of_heat": 3.0}, {"branch": 3, "at": "q = (1/7, 0, 0)", "equivalent_wavevectors": 4, "frequency_cm-1": 48, "speed_km_per_s": 6.6, "lifetime_ps": 30, "percent_of_heat": 2.4}, {"branch": 2, "at": "q = (1/7, 0, 1/7)", "equivalent_wavevectors": 8, "frequency_cm-1": 46, "speed_km_per_s": 4.2, "lifetime_ps": 35, "percent_of_heat": 2.2}], "heat_capacity_weighted_anharmonic_linewidth_percent_of_frequency": 1.1, "cubic_forces_at_classical_thermal_displacements_percent_of_harmonic": 13, "four_phonon_percent_of_heat_carrying_phonons_scattering": 5, "tunnelling_percent_of_conductivity": 2}, "ground_state": {"method": "r²SCAN", "program": "our DFT code", "energy_above_hull_meV_per_atom": 0, "magnetic_order_without_4f_moments": "none"}, "notes_on_the_results": {"notes": ["The conductivity would be 6% higher without four-phonon scattering, and 1% higher in the relaxation-time approximation.", "Our own correction for the longest sound waves, which phono3py's mesh samples poorly, gives 13% of the conductivity.", "The grains' walls are taken to scatter every phonon. The conductivity in grains includes 0.27 W/(m K) of tunnelling, which was calculated again with the walls' scattering added to the modes' widths. The values by axis within one grain include tunnelling.", "By the fitted force constants, the lowest optical mode at Γ is 119 cm⁻¹, moving the atoms mostly perpendicular to c, with 100% of its kinetic energy on O; and the lowest mode of the waves that double the cell, at the zone-boundary point q = (0, 0, 1), is 60 cm⁻¹, moving the atoms mostly perpendicular to c, with 75% of its kinetic energy on Ho and 16% on O. A mode can be low because its atoms are heavy, so these shares needn't show which atom is held most loosely.", "A separate calculation of its harmonic spectrum, by frozen waves, found no imaginary mode at its own wavevectors.", "The remaining notes are on the crystal's structure and ground state.", "Learned potentials relaxed some other structures of this formula and put them higher, and DFT didn't calculate them, so one may still be lower."]}, "run_times": {"this_property": ["Drawing of randomly displaced supercells: 2 s on 4 vCPUs (AMD EPYC).", "Our DFT code, r²SCAN single point, 42 runs: from 14 s (36 atoms, 2×2×2 k-mesh) to 26 s (48 atoms, 9 k-points) on 4 vCPUs, summing to 14 min.", "Our DFT code, r²SCAN single point, 38 runs: from 9 s (60 atoms, 2×2×2 k-mesh) to 14 s (60 atoms, 9 k-points) on 16 vCPUs (AMD EPYC), summing to 7.1 min.", "Our DFT code, r²SCAN DFPT permittivity and Born charges with their ground state (12 atoms, 4×4×4 k-mesh): 92 s on 4 vCPUs (Intel Xeon).", "phono3py and FourPhonon, phonon Boltzmann transport with three-phonon scattering and randomly sampled four-phonon processes, after a fit of force constants to given forces (12 atoms, 686 three-phonon q-points): 2.4 min on 16 vCPUs (AMD EPYC).", "Together these used 3.6 vCPU-hours."]}}